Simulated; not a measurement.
{"formula": "PbF2", "space_group": "Fm-3m", "property": "sound speeds, the Debye temperature, and rough estimates of the thermal conductivity", "method": {"name": "Christoffel's equation for sound, starting from the crystal as relaxed in rev-vdW-DF2", "program": "VASP 6.6.1", "run_in": "rev-vdW-DF2", "by_quantity": ["Debye temperature, longitudinal speed of sound, transverse speed of sound: rev-vdW-DF2, from the elastic constants"], "in_general": "The elastic constants, from strained cells in the ground state's own method, give the speeds and the Debye temperature. Cahill's model gives the conductivity of a glass, and Slack's formula a rough one for the crystal, with no scattering calculated and the anharmonicity guessed from Poisson's ratio. In our test on 51 measured crystals, with r²SCAN's elastic constants, Slack's was typically off by a factor of 2.6, either way. The ground state's own program gives the stresses. Our own scripts fit the elastic constants to them, and apply the published formulas."}, "values": {"longitudinal_sound_speed_of_a_polycrystal_in_km/s": 3.63, "shear_sound_speed_of_a_polycrystal_in_km/s": 1.72, "Debye_mean_of_the_sound_speeds_in_km/s": 1.93, "highest_sound_speed_in_any_direction_in_km/s": 3.7, "lowest_sound_speed_in_any_direction_in_km/s": 1.65, "acoustic_impedance_of_a_polycrystal_in_MRayl": 28.1, "Debye_temperature_from_the_elastic_constants_in_K": 221, "least_lattice_thermal_conductivity_at_300_K_by_Cahill's_model_in_W/(m_K)": 0.55, "lattice_thermal_conductivity_at_300_K_by_Slack's_formula_in_W/(m_K)": 2.3}, "structure": {"cell": {"a": 5.951}, "sites": [["Pb", "4a", 0, 0, 0], ["F", "8c", 0.25, 0.25, 0.25]], "relaxed_in": "rev-vdW-DF2", "starting_structure": "a measured one from the Crystallography Open Database"}, "notes_on_the_results": {"notes": ["Sound, from the elastic constants by VASP's rev-vdW-DF2: in a polycrystal 3.63 km/s lengthwise and 1.72 in shear, from a bulk modulus of 71.5 GPa, a shear modulus of 22.8 GPa and a density of 7.73 g/cm³. Its acoustic impedance is 28.1 MRayl.", "The three waves' speeds in km/s are 3.70, 1.65 and 1.65 along a. Over all directions they range from 1.65 to 3.70.", "Debye temperature: 221 K, from a mean speed of 1.93 km/s, which is over the single crystal's directions and weights the slowest waves most.", "Cahill's model gives 0.55 W/(m K) at 300 K for the conductivity that its lattice would have as a glass, which is roughly the least that it could have.", "Slack's formula gives 2.3 W/(m K) at 300 K, for 3 atoms in the primitive cell and a Grüneisen parameter of 2.18, which is only guessed from Poisson's ratio, 0.36. No scattering of phonons was calculated."]}, "run_times": {"this_calculation": ["The learned potential PET-OMat, finite-difference Hessian to precondition DFT's relaxation, 2 runs (3 atoms): 9 s each on 4 vCPUs (AMD EPYC).", "VASP, rev-vdW-DF2 relaxation in a fixed cell for the elastic constants, 2 runs (3 atoms, 7×7×7 k-mesh, 2 steps): 43 to 45 s each on 16 vCPUs.", "Together these used 25 vCPU-minutes."]}}